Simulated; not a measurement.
{"property": "XPS core-level shifts at a defect", "host": "4H-SiC", "formula": "SiC", "space_group": "P6_3mc", "defect": "Cl on a site of C next to Sc on a site of Si", "symbol": "Cl_C–Sc_Si(0)", "charge": 0, "series": ["Core-level shifts of Cl in 4H-SiC", "Core-level shifts of the host's atoms around a guest on a site of C next to Sc on a site of Si in 4H-SiC"], "method": "Every value is calculated by DFT, and not measured, in the plane-wave PAW program VASP 6.6.1. The cell has 160 sites, on a lattice from r²SCAN in our DFT code, with one mean-value k-point, a cutoff of 410 eV and the PAW files C, Cl_GW, Sc_sv and Si_GW. The start is the lowest state of this charge in an earlier search of many sites, shapes and spins, in r²SCAN and HSE06. Its relaxation is in the meta-GGA r²SCAN, as a closed shell. That state's bonds, charges and core levels are used to choose at most three atoms, within 5.5 Å of the defect. On that structure, r²SCAN, the screened hybrid HSE06 and the GGA PBEsol give each one's binding energy as the difference of two total energies (ΔSCF), without and with a whole core hole. Its electron leaves the cell, the valence electrons relax, and the atoms and the other core electrons are held. The hole has no spin, and there is no spin–orbit coupling. Such an energy holds a constant of the PAW file, so only its shift is given, from a reference in the same supercell. Our own code aligns each cell with the perfect one by its far atoms' core levels, and takes out the potential of a charged defect's images, as Kumagai and Oba's point charges (Phys. Rev. B 89, 195205) in the crystal's calculated static permittivity. Bader charges are from critic2, with the smooth valence density summed in the whole density's basins, so they can differ from all-electron ones. The warm-ups start from neutral atoms' density, which in a charged cell draws a harmless warning from VASP's mixer (BRMIX).", "definitions": "A positive shift is to a higher binding energy. It's that between two peaks of one sample, with one Fermi level, in the limit of few defects. A defect that moves the Fermi level also moves all the peaks together, which isn't counted. A charged defect's own potential is counted, with no screening by free carriers or by a nearby defect of the other sign. The initial-state part is from the Kohn–Sham core level in the ground state, and the screening part is the rest, which is negative where the electrons screen the hole better than at the reference. The final state is the one that an SCF with a closed shell reached, and there are no satellites, widths or intensities. Few atoms lie beside a dilute defect, so a shift doesn't show that its peak could be seen. A small v is a vacancy.", "lab_check": "This method missed its lab check, whose mark was a mean miss of 25%. On 36 shifts of a host's atom with one or two known bonds changed, r²SCAN's mean miss was 0.63 eV, or 56% of the measured shifts' mean size (59% in HSE06 and 52% in PBEsol). Of the 34 that were measured at 0.3 eV or more, it gave 33 the right sign and 1 almost no shift, but it gave the smaller shift of Si–H in silicon the wrong sign. All are lines of O, C, Si, Ge or As, so no metal's line was checked, and none was measured at a lone defect in a bulk crystal. They are of the same bond at a surface, at an interface or in a film, where its strain, screening and charge differ. Our shift was too large in 13 of the 14 where our defect was charged (mostly O–H), and too small in 15 of the 22 where it was neutral. On 6 shifts between two forms of a guest, mostly in heavily doped or implanted samples, r²SCAN's mean miss was 2.55 eV (89%), with every sign right. Most of that miss is from two shifts in SiO₂ between forms of opposite charge, which it made about 2.5 times too large.", "known_error": "In our tests in r²SCAN, a cell about twice as large moved 35 shifts at 16 charged defects by a mean 0.02 eV (1.5% of their mean size) and at most 0.08, and 12 shifts at 6 neutral ones by a mean 0.04 eV (6%) and at most 0.15, at a deep defect in silicon. A cutoff of 600 eV with harder PAW files for the light elements moved 20 shifts by a mean 0.01 eV (0.7%). Like atoms' core levels in the perfect cells differ by up to 0.04 eV, and mostly by under 0.01, so a shift of under 0.1 eV means little. Searching 61 defects again, with three times the random moves, found a lower state at 7 of their 183 stable charges (4%).", "notes": ["In our tests on a few gas molecules, the frozen core of this PAW file for Si made Si 2p shifts about 10% larger than all-electron ΔSCF's in PySCF with bonds to F or Cl, and about 20% with bonds to O."], "lines": [{"line": "Cl 2p", "atom": "Cl1", "which": "the defect's own Cl", "neighbours_in_r²SCAN": "3 Si at 2.23 to 2.65 Å and 1 Sc at 2.47 Å", "Bader_charge_in_r²SCAN_e": -0.87, "against": "the line of Cl_C(+3) in the same crystal", "shift_eV": {"r²SCAN": -1.85, "HSE06": -1.83, "PBEsol": -1.8}, "agreement_between_methods": "The three methods agree on the sign. They span 0.05 eV, or 3% of their mean size.", "parts_in_r²SCAN_eV": {"initial_state": -1.95, "screening": 0.1}, "alignment_and_images_included_in_r²SCAN_eV": -0.97, "reference_sites_in_r²SCAN": [{"neighbours": "4 Si at 2.28 to 2.38 Å", "Bader_charge_e": -0.92}]}, {"line": "Sc 2p", "atom": "Sc2", "which": "the defect's own Sc", "neighbours_in_r²SCAN": "4 C at 2.06 to 2.40 Å and 1 Cl at 2.47 Å", "Bader_charge_in_r²SCAN_e": 1.67, "against": "the line of Sc_Si(-1) in the same crystal", "no_value": {"r²SCAN": "With the core hole, a level was partly filled."}}, {"line": "Si 2p", "atom": "Si9", "which": "the Si whose bonds the defect changes most, or one of several such, which is on or near a site of its own, 2.7 Å from the nearest part of the defect", "neighbours_in_r²SCAN": "3 C at 1.85 Å and 2 Si at 2.43 to 2.45 Å", "Bader_charge_in_r²SCAN_e": 1.94, "against": "the line of Si on the same kind of site in the perfect crystal", "shift_eV": {"r²SCAN": -1.37, "HSE06": -1.44, "PBEsol": -1.17}, "shift_from_the_mean_line_of_all_its_sites_eV": {"r²SCAN": -1.36, "HSE06": -1.42, "PBEsol": -1.15}, "agreement_between_methods": "The three methods agree on the sign. They span 0.27 eV, or 20% of their mean size.", "parts_in_r²SCAN_eV": {"initial_state": -0.8, "screening": -0.57}, "alignment_and_images_included_in_r²SCAN_eV": 0.09, "reference_sites_in_r²SCAN": [{"share": 0.5, "neighbours": "4 C at 1.88 to 1.89 Å", "Bader_charge_e": 2.74, "shift_from_the_mean_eV": -0.02}, {"is_this_atom's": true, "share": 0.5, "neighbours": "4 C at 1.89 to 1.90 Å", "Bader_charge_e": 2.73, "shift_from_the_mean_eV": 0.02}]}], "structure_in_r²SCAN": {"shape": "One Cl lies on a 4-fold site of C, with 3 Si at 2.23 to 2.65 Å and 1 Sc at 2.47 Å. One Sc lies 0.64 Å from a 4-fold site of Si, with 4 C at 2.06 to 2.40 Å and 1 Cl at 2.47 Å. Those two atoms are 2.47 Å apart. Of the host's other atoms, these have drawn together: Si–Si from 3.08 to 2.45 Å and Si–Si from 3.08 to 2.43 Å. The site of C that holds Cl is of kind 2 of 2, which has 4 Si at 1.89 Å in the perfect crystal. The site of Si that holds Sc is of kind 1 of 2, which has 4 C at 1.88 to 1.89 Å in the perfect crystal.", "largest_force_eV_per_Å": 0.03, "triplet_above_the_closed_shell_at_this_structure_and_k_point_eV": 0.66, "nearest_and_most_shifted_atoms": {"columns": "atom, x, y and z (Å from the defect's middle), Bader charge (e), and initial-state shift (eV; C 1s, Cl 2p, Sc 2p and Si 2p) from its own site in the perfect crystal, or for one of the defect's own atoms from its reference", "rows": ["Cl1 -0.001 -0.001 1.237 -0.87 -1.95", "Sc2 0.001 0.002 -1.237 +1.67 +0.61", "C3 -0.014 -2.058 -1.313 -2.62 -0.91", "C4 -1.793 1.027 -1.307 -2.62 -0.83", "C5 1.790 1.038 -1.312 -2.63 -0.91", "Si6 -1.816 -1.042 1.996 +2.70 +1.00", "Si7 -0.008 2.098 2.002 +2.69 +0.94", "C8 -0.003 0.002 -3.632 -2.66 +0.83", "Si9 2.163 -1.247 2.128 +1.94 -0.80", "Si10 1.648 0.954 -3.149 +2.71 +0.02", "Si11 -0.007 -1.900 -3.149 +2.71 +0.01", "Si12 -1.652 0.948 -3.148 +2.71 +0.04", "C13 1.556 2.695 1.280 -2.75 +0.32", "C14 1.503 -2.730 1.236 -2.81 -0.16", "C15 -1.567 -2.696 1.274 -2.74 +0.35", "C16 -1.567 2.693 1.275 -2.75 +0.36", "C17 -1.560 -0.898 3.811 -2.73 +0.49"]}, "references": {"Cl_C(+3)": "One Cl lies on a 4-fold site of C, with 4 Si at 2.28 to 2.38 Å. The site of C that holds Cl is of kind 2 of 2, which has 4 Si at 1.89 Å in the perfect crystal.", "Sc_Si(-1)": "One Sc lies on a 4-fold site of Si, with 4 C at 2.11 to 2.14 Å. The site of Si that holds Sc is of kind 1 of 2, which has 4 C at 1.88 to 1.89 Å in the perfect crystal."}, "primitive_cell_Å": ["3.0779 0.0000 0.0000", "-1.5390 2.6655 0.0000", "0.0000 0.0000 10.0772"], "supercell_matrix": [[0, 4, 0], [2, -1, -1], [-5, -2, 0]], "nearest_image_Å": 12.3}, "run_times": ["r²SCAN relaxation in VASP, with core levels and a triplet's single point, 3 runs (160 atoms): 345 to 590 s each on 16 vCPUs (AMD EPYC, Intel Xeon).", "r²SCAN relaxation of the perfect cell in VASP, with core levels and Bader charges (160 atoms): 369 s on 16 vCPUs (AMD EPYC).", "r²SCAN single point in VASP, and its Bader charges in critic2, 4 runs (160 atoms): 144 to 294 s each on 16 vCPUs (AMD EPYC, Intel Xeon).", "r²SCAN single points without a core hole and with each, in VASP, from a semilocal warm-up, 5 runs (160 atoms): 379 to 1,296 s each on 16 vCPUs (AMD EPYC, Intel Xeon).", "HSE06 single point without a core hole, in VASP, from a semilocal warm-up, 3 runs (160 atoms): 640 to 722 s each on 16 vCPUs (AMD EPYC, Intel Xeon).", "HSE06 single point with a core hole, in VASP, from a semilocal warm-up, 7 runs (160 atoms): 397 to 755 s each on 16 vCPUs (AMD EPYC, Intel Xeon).", "PBEsol single points without a core hole and with each, in VASP, from a semilocal warm-up, 4 runs (160 atoms): 153 to 1,030 s each on 16 vCPUs (AMD EPYC, Intel Xeon).", "PBEsol single point without a core hole, in VASP, from a semilocal warm-up (160 atoms): 72 s on 16 vCPUs (AMD EPYC)."]}